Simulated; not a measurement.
{"formula": "Cd(SH)2", "space_group": "P-1", "property": "effective masses", "method": {"name": "r²SCAN+rVV10 without spin–orbit coupling or phonons, as the bare bands' conductivity masses, averaged over each edge's carriers at 300 K", "program": "The DFT code and BoltzTraP2 26.3.1", "known_error": "In our tests against HSE06 with spin–orbit coupling, r²SCAN's mean masses were 8% off for the electrons of 12 semiconductors and 13% off for the holes of nine, which were mostly too light."}, "notes": ["A carrier's mass is the harmonic mean over directions.", "The distance to the next band is the least at one k-point, among the states within 0.1 eV of the edge.", "The remaining notes are on the crystal's structure and ground state.", "The gap in r²SCAN+rVV10 is typically 20 to 30% too narrow, by our tests."], "values": {"electron_mass_mₑ": 0.31, "electron_masses_by_direction_mₑ": {"at 13° from [1−1−1]": 0.26, "at 29° from the normal to the bc plane": 0.28, "at 21° from [01−1]": 0.42}, "electron_density_of_states_mass_mₑ": 0.31, "effective_density_of_conduction_states_at_300_K_per_cm3": 4.3e+18, "conduction_bottom_at": "Γ", "distance_to_the_next_conduction_band_eV": 1.18, "hole_mass_mₑ": 0.92, "hole_masses_by_direction_mₑ": {"at 14° from the normal to the ab plane": 0.44, "at 17° from a": 1.4, "at 11° from [110]": 3.3}, "hole_density_of_states_mass_mₑ": 1.2, "effective_density_of_valence_states_at_300_K_per_cm3": 3.3e+19, "valence_top_at": "Γ", "distance_to_the_next_valence_band_eV": 0.27}, "structure": {"cell": {"a": 4.063, "b": 6.54, "c": 7.158, "alpha": 92.75, "beta": 92.88, "gamma": 104.63}, "sites": [["Cd", "2i", 0.0552, 0.1307, 0.2223], ["H", "2i", 0.1908, 0.703, 0.1426], ["H", "2i", 0.3049, 0.5551, 0.652], ["S", "2i", 0.1214, 0.2642, 0.8874], ["S", "2i", 0.3786, 0.7517, 0.5875]], "relaxed_in": "r²SCAN+rVV10", "starting_structure": "a calculated one from the Alexandria database"}, "ground_state": {"method": "r²SCAN+rVV10", "program": "dft", "energy_above_hull_meV_per_atom": 28, "magnetic_order": "none"}, "run_times": {"this_property": ["r²SCAN+rVV10 single point with band energies, 5 runs (10 atoms, 48 k-points): from 6 s (bands at 146 k-points) to 12 s (bands at 320 k-points) on 16 vCPUs, summing to 42 s.", "BoltzTraP2, band interpolation and Boltzmann transport (10 atoms, 4 bands, 672 irreducible k-points): 10 s on 4 vCPUs (AMD EPYC).", "Together these used 12 vCPU-minutes."]}}